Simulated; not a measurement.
{"material": "amorphous Al₀.₆Mg₀.₄O₁.₃ on GaN", "family": "amorphous insulators on GaN and silicon carbide", "design": {"channel": "GaN", "host": "Al", "guest": "Mg", "share": 0.4, "nitrogen": 0}, "what": "one periodic stack of amorphous Al₀.₆Mg₀.₄O₁.₃ and GaN(0001), with two interfaces", "formula": "Al34Ga120Mg23H18N120O83", "method": "Quenched from the melt with the learned potential PET-MAD, and partly relaxed in r²SCAN with the channel's inner planes held. The barriers use this stack's line-up, HSE06 edges for the channel, and dielectric-dependent PBE0 edges for the vibrating glass. The channel is two mirrored halves, whose backs are capped with hydrogen and face each other across a gap.", "check_against_measurements": {"summary": "Barriers for holes were compared with 18 photoemission values from three groups, mostly of simple oxides on GaN. A change of insulator within one group's values was 0.63 eV off, against 1.03 eV for predicting no change, but among the metal oxides alone it was hardly better than predicting no change. Barriers for electrons failed the same check (1.6 eV off, no better than no change), and oxynitrides, the interface's own dipole and the other properties are unchecked.", "properties": {"barrier for holes": {"bar": "missed, with an error in a change of 0.63 eV, where 0.5 was allowed and predicting no change gives 1.03", "least_change_taken_as_resolved": "0.65 eV"}}, "failed": {"barrier for electrons": "an error in a change of 1.63 eV, against a bar of 0.50 and 1.60 for predicting no change"}}, "known_limit": "Against 12 measured cases on GaN and SiC, ten of this method's conduction edges were within about 0.8 eV, as often high as low. MgO's was about 3 eV too low, and that of an oxide of Al and Ti 1.5 eV too high. So a change in the barrier for electrons between insulators was no better than predicting none.", "caveats": ["By our own rule, a cell is partly crystallised if its cations' strongest Bragg peak is over half a perfect crystal's. Glassy ones have 0.15 to 0.4 of it, and some lie between.", "The hybrid's gaps of these glasses can miss those of real films by about 2 eV either way. Silica's is 9.9 eV against a measured 8.9 (Afanas'ev and Stesmans, 2000), and MgO's barriers on GaN are 2.3 eV for holes and 0.1 for electrons, against a measured 1.2 and 2.8 (Supardan and colleagues, 2019)."], "against_photoemission": "This very pair wasn't compared. In the check's Al₂O₃ on GaN, the insulator's conduction edge over the channel's valence edge is 0.13 eV above the median of 3 series of measurements (whose values span 0.8 eV), and the barrier for holes is within 0.1 eV of the median of 2 series of measurements (whose values span 0.8 eV). In the check's Al₀.₆₄Ti₀.₃₆O₁.₆₈ on GaN, the insulator's conduction edge over the channel's valence edge is 1.55 eV above one group's measured value, and the barrier for holes is 0.66 eV above one group's measured value. This design may miss by another amount.", "quench_ps": 13.8, "partly_crystallised": false, "strongest_bragg_peak_of_the_cations": 0.226, "barriers_ev": {"electrons": 1.561, "holes": 2.138}, "r2scan_gap_at_one_k_point_ev": 2.147, "largest_force_left_ev_angstrom": 0.106, "structure_from_learned_potential": {"lattice_angstrom": [[9.567, 5.524, 0.0], [-9.567, 5.524, 0.0], [0.0, 0.0, 45.69]], "sites_fractional": [["Ga", 0.9991, 0.5001, 0.612], ["Ga", 0.1639, 0.8308, 0.6123], ["Ga", 0.0051, 0.0019, 0.6146], ["Ga", 0.1646, 0.3295, 0.6152], ["Ga", 0.33, 0.6654, 0.6134], ["Ga", 0.3355, 0.1647, 0.6139], ["Ga", 0.4961, 0.4988, 0.6135], ["Ga", 0.6665, 0.8319, 0.6143], ["Ga", 0.4983, 0.9998, 0.6141], ["Ga", 0.6646, 0.332, 0.6149], ["Ga", 0.8375, 0.6735, 0.6104], ["Ga", 0.8331, 0.1656, 0.6147], ["N", 0.1654, 0.6669, 0.5989], ["N", 0.3319, 0.9978, 0.6], ["N", 0.1703, 0.1679, 0.6002], ["N", 0.3291, 0.4981, 0.6003], ["N", 0.4991, 0.8334, 0.6005], ["N", 0.4992, 0.3326, 0.6005], ["N", 0.6643, 0.6649, 0.5995], ["N", 0.8355, 0.9985, 0.6012], ["N", 0.6647, 0.1659, 0.6004], ["N", 0.83, 0.4985, 0.5998], ["N", 0.0051, 0.8395, 0.598], ["N", 0.0007, 0.3327, 0.6001], ["Ga", 0.1667, 0.6668, 0.5565], ["Ga", 0.3334, 0.9999, 0.5571], ["Ga", 0.1672, 0.1669, 0.5575], ["Ga", 0.3322, 0.4993, 0.5574], ["Ga", 0.5, 0.8335, 0.5575], ["Ga", 0.5002, 0.3333, 0.5574], ["Ga", 0.6658, 0.6665, 0.5569], ["Ga", 0.8339, 0.9998, 0.5578], ["Ga", 0.6666, 0.1667, 0.5576], ["Ga", 0.8324, 0.499, 0.557], ["Ga", 0.0013, 0.8351, 0.5561], ["Ga", 0.0004, 0.3328, 0.5574], ["N", 0.0, 0.5, 0.5432], ["N", 0.1667, 0.8333, 0.5432], ["N", 0.0, 0.0, 0.5432], ["N", 0.1667, 0.3333, 0.5432], ["N", 0.3333, 0.6667, 0.5432], ["N", 0.3333, 0.1667, 0.5432], ["N", 0.5, 0.5, 0.5432], ["N", 0.6667, 0.8333, 0.5432], ["N", 0.5, 0.0, 0.5432], ["N", 0.6667, 0.3333, 0.5432], ["N", 0.8333, 0.6667, 0.5432], ["N", 0.8333, 0.1667, 0.5432], ["Ga", 0.0, 0.5, 0.5004], ["Ga", 0.1667, 0.8333, 0.5004], ["Ga", 0.0, 0.0, 0.5004], ["Ga", 0.1667, 0.3333, 0.5004], ["Ga", 0.3333, 0.6667, 0.5004], ["Ga", 0.3333, 0.1667, 0.5004], ["Ga", 0.5, 0.5, 0.5004], ["Ga", 0.6667, 0.8333, 0.5004], ["Ga", 0.5, 0.0, 0.5004], ["Ga", 0.6667, 0.3333, 0.5004], ["Ga", 0.8333, 0.6667, 0.5004], ["Ga", 0.8333, 0.1667, 0.5004], ["N", 0.1667, 0.6667, 0.4864], ["N", 0.3333, 1.0, 0.4864], ["N", 0.1667, 0.1667, 0.4864], ["N", 0.3333, 0.5, 0.4864], ["N", 0.5, 0.8333, 0.4864], ["N", 0.5, 0.3333, 0.4864], ["N", 0.6667, 0.6667, 0.4864], ["N", 0.8333, 1.0, 0.4864], ["N", 0.6667, 0.1667, 0.4864], ["N", 0.8333, 0.5, 0.4864], ["N", 0.0, 0.8333, 0.4864], ["N", 1.0, 0.3333, 0.4864], ["Ga", 0.1667, 0.6667, 0.4436], ["Ga", 0.3333, 1.0, 0.4436], ["Ga", 0.1667, 0.1667, 0.4436], ["Ga", 0.3333, 0.5, 0.4436], ["Ga", 0.5, 0.8333, 0.4436], ["Ga", 0.5, 0.3333, 0.4436], ["Ga", 0.6667, 0.6667, 0.4436], ["Ga", 0.8333, 1.0, 0.4436], ["Ga", 0.6667, 0.1667, 0.4436], ["Ga", 0.8333, 0.5, 0.4436], ["Ga", 0.0, 0.8333, 0.4436], ["Ga", 1.0, 0.3333, 0.4436], ["N", 0.0, 0.5, 0.4296], ["N", 0.1667, 0.8333, 0.4296], ["N", 0.0, 0.0, 0.4296], ["N", 0.1667, 0.3333, 0.4296], ["N", 0.3333, 0.6667, 0.4296], ["N", 0.3333, 0.1667, 0.4296], ["N", 0.5, 0.5, 0.4296], ["N", 0.6667, 0.8333, 0.4296], ["N", 0.5, 0.0, 0.4296], ["N", 0.6667, 0.3333, 0.4296], ["N", 0.8333, 0.6667, 0.4296], ["N", 0.8333, 0.1667, 0.4296], ["Ga", 0.0, 0.5, 0.3867], ["Ga", 0.1667, 0.8333, 0.3867], ["Ga", 0.0, 0.0, 0.3867], ["Ga", 0.1667, 0.3333, 0.3867], ["Ga", 0.3333, 0.6667, 0.3867], ["Ga", 0.3333, 0.1667, 0.3867], ["Ga", 0.5, 0.5, 0.3867], ["Ga", 0.6667, 0.8333, 0.3867], ["Ga", 0.5, 0.0, 0.3867], ["Ga", 0.6667, 0.3333, 0.3867], ["Ga", 0.8333, 0.6667, 0.3867], ["Ga", 0.8333, 0.1667, 0.3867], ["N", 0.1667, 0.6667, 0.3727], ["N", 0.3333, 1.0, 0.3727], ["N", 0.1667, 0.1667, 0.3727], ["N", 0.3333, 0.5, 0.3727], ["N", 0.5, 0.8333, 0.3727], ["N", 0.5, 0.3333, 0.3727], ["N", 0.6667, 0.6667, 0.3727], ["N", 0.8333, 1.0, 0.3727], ["N", 0.6667, 0.1667, 0.3727], ["N", 0.8333, 0.5, 0.3727], ["N", 0.0, 0.8333, 0.3727], ["N", 1.0, 0.3333, 0.3727], ["H", 0.3333, 1.0, 0.3504], ["H", 0.1667, 0.1667, 0.3504], ["H", 0.3333, 0.5, 0.3504], ["H", 0.5, 0.8333, 0.3504], ["H", 0.6667, 0.6667, 0.3504], ["H", 0.6667, 0.1667, 0.3504], ["H", 0.8333, 0.5, 0.3504], ["H", 0.0, 0.8333, 0.3504], ["H", 1.0, 0.3333, 0.3504], ["Ga", 0.0038, 0.4987, 0.0014], ["Ga", 0.1665, 0.837, 0.9989], ["Ga", 0.9993, 0.9962, 0.0002], ["Ga", 0.1699, 0.3285, 0.9999], ["Ga", 0.331, 0.6607, 0.001], ["Ga", 0.3449, 0.1693, 0.9981], ["Ga", 0.5084, 0.506, 0.9973], ["Ga", 0.6722, 0.8361, 0.0022], ["Ga", 0.4999, 0.9917, 0.9992], ["Ga", 0.6681, 0.3308, 0.0013], ["Ga", 0.8401, 0.6665, 0.0029], ["Ga", 0.8345, 0.1673, 0.9974], ["N", 0.1678, 0.6693, 0.0136], ["N", 0.3376, 0.0006, 0.0135], ["N", 0.171, 0.1623, 0.0124], ["N", 0.3366, 0.4966, 0.0135], ["N", 0.5, 0.8262, 0.0143], ["N", 0.5037, 0.3382, 0.0135], ["N", 0.6726, 0.6686, 0.0144], ["N", 0.8378, 0.0038, 0.0144], ["N", 0.6658, 0.1609, 0.0132], ["N", 0.8373, 0.497, 0.0154], ["N", 0.0024, 0.8357, 0.0155], ["N", 0.003, 0.331, 0.0136], ["Ga", 0.1667, 0.6677, 0.0567], ["Ga", 0.334, 0.0004, 0.0561], ["Ga", 0.1677, 0.1658, 0.0561], ["Ga", 0.3343, 0.4994, 0.0564], ["Ga", 0.4998, 0.8328, 0.057], ["Ga", 0.5, 0.3342, 0.0563], ["Ga", 0.6668, 0.6662, 0.057], ["Ga", 0.8345, 0.0013, 0.0569], ["Ga", 0.6667, 0.1654, 0.0562], ["Ga", 0.8338, 0.4993, 0.0576], ["Ga", 0.0009, 0.8342, 0.0575], ["Ga", 0.9999, 0.3323, 0.0565], ["N", 0.0, 0.5, 0.0709], ["N", 0.1667, 0.8333, 0.0709], ["N", 0.0, 0.0, 0.0709], ["N", 0.1667, 0.3333, 0.0709], ["N", 0.3333, 0.6667, 0.0709], ["N", 0.3333, 0.1667, 0.0709], ["N", 0.5, 0.5, 0.0709], ["N", 0.6667, 0.8333, 0.0709], ["N", 0.5, 0.0, 0.0709], ["N", 0.6667, 0.3333, 0.0709], ["N", 0.8333, 0.6667, 0.0709], ["N", 0.8333, 0.1667, 0.0709], ["Ga", 0.0, 0.5, 0.1137], ["Ga", 0.1667, 0.8333, 0.1137], ["Ga", 0.0, 0.0, 0.1137], ["Ga", 0.1667, 0.3333, 0.1137], ["Ga", 0.3333, 0.6667, 0.1137], ["Ga", 0.3333, 0.1667, 0.1137], ["Ga", 0.5, 0.5, 0.1137], ["Ga", 0.6667, 0.8333, 0.1137], ["Ga", 0.5, 0.0, 0.1137], ["Ga", 0.6667, 0.3333, 0.1137], ["Ga", 0.8333, 0.6667, 0.1137], ["Ga", 0.8333, 0.1667, 0.1137], ["N", 0.1667, 0.6667, 0.1277], ["N", 0.3333, 1.0, 0.1277], ["N", 0.1667, 0.1667, 0.1277], ["N", 0.3333, 0.5, 0.1277], ["N", 0.5, 0.8333, 0.1277], ["N", 0.5, 0.3333, 0.1277], ["N", 0.6667, 0.6667, 0.1277], ["N", 0.8333, 1.0, 0.1277], ["N", 0.6667, 0.1667, 0.1277], ["N", 0.8333, 0.5, 0.1277], ["N", 0.0, 0.8333, 0.1277], ["N", 1.0, 0.3333, 0.1277], ["Ga", 0.1667, 0.6667, 0.1705], ["Ga", 0.3333, 1.0, 0.1705], ["Ga", 0.1667, 0.1667, 0.1705], ["Ga", 0.3333, 0.5, 0.1705], ["Ga", 0.5, 0.8333, 0.1705], ["Ga", 0.5, 0.3333, 0.1705], ["Ga", 0.6667, 0.6667, 0.1705], ["Ga", 0.8333, 1.0, 0.1705], ["Ga", 0.6667, 0.1667, 0.1705], ["Ga", 0.8333, 0.5, 0.1705], ["Ga", 0.0, 0.8333, 0.1705], ["Ga", 1.0, 0.3333, 0.1705], ["N", 0.0, 0.5, 0.1845], ["N", 0.1667, 0.8333, 0.1845], ["N", 0.0, 0.0, 0.1845], ["N", 0.1667, 0.3333, 0.1845], ["N", 0.3333, 0.6667, 0.1845], ["N", 0.3333, 0.1667, 0.1845], ["N", 0.5, 0.5, 0.1845], ["N", 0.6667, 0.8333, 0.1845], ["N", 0.5, 0.0, 0.1845], ["N", 0.6667, 0.3333, 0.1845], ["N", 0.8333, 0.6667, 0.1845], ["N", 0.8333, 0.1667, 0.1845], ["Ga", 0.0, 0.5, 0.2274], ["Ga", 0.1667, 0.8333, 0.2274], ["Ga", 0.0, 0.0, 0.2274], ["Ga", 0.1667, 0.3333, 0.2274], ["Ga", 0.3333, 0.6667, 0.2274], ["Ga", 0.3333, 0.1667, 0.2274], ["Ga", 0.5, 0.5, 0.2274], ["Ga", 0.6667, 0.8333, 0.2274], ["Ga", 0.5, 0.0, 0.2274], ["Ga", 0.6667, 0.3333, 0.2274], ["Ga", 0.8333, 0.6667, 0.2274], ["Ga", 0.8333, 0.1667, 0.2274], ["N", 0.1667, 0.6667, 0.2414], ["N", 0.3333, 1.0, 0.2414], ["N", 0.1667, 0.1667, 0.2414], ["N", 0.3333, 0.5, 0.2414], ["N", 0.5, 0.8333, 0.2414], ["N", 0.5, 0.3333, 0.2414], ["N", 0.6667, 0.6667, 0.2414], ["N", 0.8333, 1.0, 0.2414], ["N", 0.6667, 0.1667, 0.2414], ["N", 0.8333, 0.5, 0.2414], ["N", 0.0, 0.8333, 0.2414], ["N", 1.0, 0.3333, 0.2414], ["H", 0.3333, 1.0, 0.2637], ["H", 0.1667, 0.1667, 0.2637], ["H", 0.3333, 0.5, 0.2637], ["H", 0.5, 0.8333, 0.2637], ["H", 0.6667, 0.6667, 0.2637], ["H", 0.6667, 0.1667, 0.2637], ["H", 0.8333, 0.5, 0.2637], ["H", 0.0, 0.8333, 0.2637], ["H", 1.0, 0.3333, 0.2637], ["Mg", 0.7063, 0.8009, 0.8217], ["Mg", 0.3322, 0.9978, 0.9393], ["O", 0.8508, 0.6052, 0.8621], ["O", 0.3719, 0.4679, 0.8643], ["Al", 0.1845, 0.7712, 0.8942], ["Mg", 0.3033, 0.49, 0.6834], ["O", 0.4922, 0.6671, 0.6992], ["Mg", 0.9833, 0.509, 0.7228], ["O", 0.3351, 0.8485, 0.6985], ["Al", 0.4389, 0.9307, 0.7309], ["O", 0.101, 0.3836, 0.8428], ["Mg", 0.9099, 0.3904, 0.7849], ["O", 0.5747, 0.4129, 0.8392], ["O", 0.2351, 0.0563, 0.811], ["O", 0.4683, 0.8169, 0.7538], ["O", 0.0583, 0.3214, 0.7692], ["Mg", 0.6769, 0.3272, 0.8189], ["Al", 0.7586, 0.1752, 0.7307], ["Mg", 0.1558, 0.7503, 0.777], ["O", 0.5206, 0.3358, 0.7243], ["O", 0.2667, 0.1917, 0.7579], ["O", 0.4816, 0.4972, 0.6541], ["O", 0.1726, 0.0118, 0.9134], ["Al", 0.9196, 0.5451, 0.8895], ["Al", 0.4837, 0.0978, 0.8686], ["O", 0.831, 0.1784, 0.6538], ["Al", 0.2489, 0.7852, 0.8374], ["Mg", 0.7471, 0.1716, 0.9006], ["O", 0.1416, 0.5186, 0.6977], ["O", 0.5637, 0.1804, 0.9023], ["O", 0.4644, 0.9415, 0.9603], ["O", 0.0525, 0.0058, 0.6545], ["O", 0.8345, 0.036, 0.9049], ["Mg", 0.4782, 0.8186, 0.6746], ["Mg", 0.7772, 0.6523, 0.777], ["Mg", 0.1766, 0.1475, 0.9437], ["Mg", 0.5281, 0.808, 0.8741], ["O", 0.9102, 0.3732, 0.8882], ["O", 0.5553, 0.3391, 0.7839], ["Mg", 0.4031, 0.0607, 0.7949], ["O", 0.5411, 0.5502, 0.9582], ["Al", 0.0858, 0.4453, 0.8766], ["Al", 0.0013, 0.1474, 0.7606], ["Mg", 0.9921, 0.3385, 0.6731], ["Al", 0.2096, 0.4939, 0.7646], ["O", 0.7006, 0.7822, 0.8653], ["O", 0.9741, 0.6625, 0.6984], ["O", 0.8231, 0.0347, 0.8421], ["O", 0.8781, 0.7869, 0.8103], ["Al", 0.6045, 0.6531, 0.6735], ["O", 0.1657, 0.8246, 0.6556], ["O", 0.8849, 0.8395, 0.6983], ["Al", 0.5125, 0.446, 0.8062], ["Al", 0.8556, 0.9542, 0.8726], ["O", 0.3441, 0.4779, 0.7448], ["O", 0.7465, 0.7577, 0.7431], ["Al", 0.3624, 0.3328, 0.7338], ["Mg", 0.3898, 0.5172, 0.9054], ["O", 0.1509, 0.3007, 0.6561], ["O", 0.2007, 0.0072, 0.6992], ["O", 0.7404, 0.2769, 0.7577], ["Al", 0.6438, 0.7077, 0.9398], ["O", 0.5963, 0.0137, 0.8686], ["O", 0.2588, 0.9086, 0.8656], ["O", 0.0251, 0.9827, 0.8612], ["O", 0.8837, 0.664, 0.964], ["O", 0.3006, 0.6331, 0.9598], ["Al", 0.15, 0.4696, 0.9459], ["Al", 0.1896, 0.0302, 0.8753], ["O", 0.5111, 0.7231, 0.9169], ["O", 0.3081, 0.664, 0.6538], ["O", 0.3507, 0.0013, 0.7503], ["O", 0.689, 0.8572, 0.9612], ["Al", 0.0582, 0.9202, 0.8039], ["O", 0.7812, 0.4901, 0.9145], ["O", 0.5998, 0.621, 0.7949], ["Al", 0.4512, 0.3666, 0.8674], ["O", 0.9837, 0.9878, 0.9573], ["O", 0.6633, 0.3375, 0.6564], ["O", 0.8305, 0.0675, 0.7421], ["O", 0.189, 0.4719, 0.9087], ["O", 0.0253, 0.7131, 0.9117], ["Mg", 0.6718, 0.1697, 0.6734], ["O", 0.3619, 0.721, 0.8468], ["Al", 0.6492, 0.3681, 0.7509], ["O", 0.3603, 0.1779, 0.8682], ["O", 0.0375, 0.0991, 0.796], ["Mg", 0.5153, 0.361, 0.6797], ["Al", 0.3178, 0.9751, 0.6742], ["Mg", 0.2962, 0.5143, 0.8315], ["Al", 0.1946, 0.1609, 0.6732], ["Al", 0.4394, 0.7896, 0.7934], ["O", 0.3301, 0.8587, 0.8018], ["O", 0.0803, 0.8734, 0.7664], ["O", 0.167, 0.3262, 0.9588], ["O", 0.0025, 0.485, 0.9587], ["O", 0.6948, 0.3561, 0.9621], ["O", 0.3417, 0.1516, 0.6557], ["O", 0.6375, 0.8047, 0.6539], ["Mg", 0.7194, 0.624, 0.8879], ["Al", 0.8492, 0.5007, 0.9494], ["O", 0.0029, 0.5164, 0.6525], ["O", 0.3141, 0.6072, 0.7927], ["O", 0.8757, 0.7049, 0.649], ["O", 0.5369, 0.1259, 0.8291], ["O", 0.8342, 0.1499, 0.9577], ["Mg", 0.8312, 0.5254, 0.6672], ["Al", 0.9088, 0.6526, 0.8274], ["Mg", 0.5227, 0.6738, 0.7424], ["O", 0.8055, 0.7675, 0.9211], ["O", 0.4836, 0.0022, 0.6554], ["O", 0.8543, 0.3105, 0.705], ["Al", 0.4179, 0.7883, 0.9397], ["Al", 0.8172, 0.6666, 0.7161], ["Al", 0.837, 0.0059, 0.9432], ["O", 0.037, 0.0468, 0.7356], ["O", 0.8383, 0.5133, 0.8028], ["Al", 0.989, 0.8156, 0.939], ["O", 0.3615, 0.1801, 0.9573], ["O", 0.3349, 0.834, 0.9135], ["O", 0.2978, 0.3039, 0.6978], ["O", 0.1073, 0.6203, 0.871], ["Al", 0.1908, 0.0131, 0.7404], ["O", 0.6864, 0.5669, 0.69], ["O", 0.0884, 0.758, 0.8194], ["Al", 0.8606, 0.9262, 0.7279], ["Al", 0.2292, 0.1979, 0.7959], ["Mg", 0.5753, 0.3342, 0.9276], ["O", 0.0871, 0.5611, 0.7604], ["Al", 0.6749, 0.0597, 0.8312], ["O", 0.5995, 0.0584, 0.7129], ["Al", 0.1579, 0.6543, 0.6732], ["Mg", 0.9676, 0.2075, 0.826], ["O", 0.5288, 0.449, 0.9013], ["O", 0.1521, 0.8703, 0.9604], ["Al", 0.0065, 0.8366, 0.6726], ["O", 0.3287, 0.3667, 0.8074], ["O", 0.8042, 0.2336, 0.815], ["O", 0.7927, 0.5411, 0.7437], ["O", 0.6025, 0.8979, 0.8096]]}, "structure_after_r2scan": {"lattice_angstrom": [[9.567, 5.524, 0.0], [-9.567, 5.524, 0.0], [0.0, 0.0, 45.69]], "sites_fractional": [["Ga", 0.9974, 0.5008, 0.6125], ["Ga", 0.1625, 0.8314, 0.6127], ["Ga", 0.0037, 0.0025, 0.615], ["Ga", 0.1628, 0.3299, 0.6156], ["Ga", 0.328, 0.6656, 0.6138], ["Ga", 0.3338, 0.1651, 0.6142], ["Ga", 0.4946, 0.4994, 0.6137], ["Ga", 0.6647, 0.8323, 0.6146], ["Ga", 0.4966, 0.0004, 0.6145], ["Ga", 0.663, 0.3328, 0.6153], ["Ga", 0.8362, 0.6744, 0.6108], ["Ga", 0.8312, 0.166, 0.615], ["N", 0.1638, 0.6675, 0.5991], ["N", 0.3304, 0.9983, 0.6001], ["N", 0.1689, 0.1685, 0.6003], ["N", 0.3276, 0.4986, 0.6005], ["N", 0.4974, 0.8339, 0.6006], ["N", 0.4977, 0.3331, 0.6006], ["N", 0.6631, 0.6655, 0.5997], ["N", 0.8342, 0.999, 0.6014], ["N", 0.663, 0.1666, 0.6006], ["N", 0.8287, 0.4994, 0.6], ["N", 0.0042, 0.8402, 0.5982], ["N", 0.9991, 0.3334, 0.6003], ["Ga", 0.1666, 0.6669, 0.5568], ["Ga", 0.3332, 0.9999, 0.5573], ["Ga", 0.167, 0.1671, 0.5576], ["Ga", 0.332, 0.4993, 0.5576], ["Ga", 0.4998, 0.8337, 0.5577], ["Ga", 0.5, 0.3333, 0.5576], ["Ga", 0.6657, 0.6666, 0.5571], ["Ga", 0.8338, 0.9998, 0.558], ["Ga", 0.6663, 0.1668, 0.5578], ["Ga", 0.8322, 0.4991, 0.5572], ["Ga", 0.0013, 0.8352, 0.5564], ["Ga", 0.0003, 0.333, 0.5576], ["N", 0.0, 0.5, 0.5432], ["N", 0.1667, 0.8333, 0.5432], ["N", 0.0, 0.0, 0.5432], ["N", 0.1667, 0.3333, 0.5432], ["N", 0.3333, 0.6667, 0.5432], ["N", 0.3333, 0.1667, 0.5432], ["N", 0.5, 0.5, 0.5432], ["N", 0.6667, 0.8333, 0.5432], ["N", 0.5, 0.0, 0.5432], ["N", 0.6667, 0.3333, 0.5432], ["N", 0.8333, 0.6667, 0.5432], ["N", 0.8333, 0.1667, 0.5432], ["Ga", 0.0, 0.5, 0.5004], ["Ga", 0.1667, 0.8333, 0.5004], ["Ga", 0.0, 0.0, 0.5004], ["Ga", 0.1667, 0.3333, 0.5004], ["Ga", 0.3333, 0.6667, 0.5004], ["Ga", 0.3333, 0.1667, 0.5004], ["Ga", 0.5, 0.5, 0.5004], ["Ga", 0.6667, 0.8333, 0.5004], ["Ga", 0.5, 0.0, 0.5004], ["Ga", 0.6667, 0.3333, 0.5004], ["Ga", 0.8333, 0.6667, 0.5004], ["Ga", 0.8333, 0.1667, 0.5004], ["N", 0.1667, 0.6667, 0.4864], ["N", 0.3333, 1.0, 0.4864], ["N", 0.1667, 0.1667, 0.4864], ["N", 0.3333, 0.5, 0.4864], ["N", 0.5, 0.8333, 0.4864], ["N", 0.5, 0.3333, 0.4864], ["N", 0.6667, 0.6667, 0.4864], ["N", 0.8333, 1.0, 0.4864], ["N", 0.6667, 0.1667, 0.4864], ["N", 0.8333, 0.5, 0.4864], ["N", 0.0, 0.8333, 0.4864], ["N", 1.0, 0.3333, 0.4864], ["Ga", 0.1667, 0.6667, 0.4436], ["Ga", 0.3333, 1.0, 0.4436], ["Ga", 0.1667, 0.1667, 0.4436], ["Ga", 0.3333, 0.5, 0.4436], ["Ga", 0.5, 0.8333, 0.4436], ["Ga", 0.5, 0.3333, 0.4436], ["Ga", 0.6667, 0.6667, 0.4436], ["Ga", 0.8333, 1.0, 0.4436], ["Ga", 0.6667, 0.1667, 0.4436], ["Ga", 0.8333, 0.5, 0.4436], ["Ga", 0.0, 0.8333, 0.4436], ["Ga", 1.0, 0.3333, 0.4436], ["N", 0.0, 0.5, 0.4296], ["N", 0.1667, 0.8333, 0.4296], ["N", 0.0, 0.0, 0.4296], ["N", 0.1667, 0.3333, 0.4296], ["N", 0.3333, 0.6667, 0.4296], ["N", 0.3333, 0.1667, 0.4296], ["N", 0.5, 0.5, 0.4296], ["N", 0.6667, 0.8333, 0.4296], ["N", 0.5, 0.0, 0.4296], ["N", 0.6667, 0.3333, 0.4296], ["N", 0.8333, 0.6667, 0.4296], ["N", 0.8333, 0.1667, 0.4296], ["Ga", 0.0, 0.5, 0.3867], ["Ga", 0.1667, 0.8333, 0.3867], ["Ga", 0.0, 0.0, 0.3867], ["Ga", 0.1667, 0.3333, 0.3867], ["Ga", 0.3333, 0.6667, 0.3867], ["Ga", 0.3333, 0.1667, 0.3867], ["Ga", 0.5, 0.5, 0.3867], ["Ga", 0.6667, 0.8333, 0.3867], ["Ga", 0.5, 0.0, 0.3867], ["Ga", 0.6667, 0.3333, 0.3867], ["Ga", 0.8333, 0.6667, 0.3867], ["Ga", 0.8333, 0.1667, 0.3867], ["N", 0.1667, 0.6667, 0.3727], ["N", 0.3333, 1.0, 0.3727], ["N", 0.1667, 0.1667, 0.3727], ["N", 0.3333, 0.5, 0.3727], ["N", 0.5, 0.8333, 0.3727], ["N", 0.5, 0.3333, 0.3727], ["N", 0.6667, 0.6667, 0.3727], ["N", 0.8333, 1.0, 0.3727], ["N", 0.6667, 0.1667, 0.3727], ["N", 0.8333, 0.5, 0.3727], ["N", 0.0, 0.8333, 0.3727], ["N", 1.0, 0.3333, 0.3727], ["H", 0.3333, 1.0, 0.3504], ["H", 0.1667, 0.1667, 0.3504], ["H", 0.3333, 0.5, 0.3504], ["H", 0.5, 0.8333, 0.3504], ["H", 0.6667, 0.6667, 0.3504], ["H", 0.6667, 0.1667, 0.3504], ["H", 0.8333, 0.5, 0.3504], ["H", 0.0, 0.8333, 0.3504], ["H", 1.0, 0.3333, 0.3504], ["Ga", 0.002, 0.4992, 0.0014], ["Ga", 0.1656, 0.8374, 0.9992], ["Ga", 0.9981, 0.9966, 0.0004], ["Ga", 0.1689, 0.3295, 0.9998], ["Ga", 0.3299, 0.6611, 0.0011], ["Ga", 0.3432, 0.1692, 0.9979], ["Ga", 0.5079, 0.507, 0.9974], ["Ga", 0.6711, 0.8363, 0.0022], ["Ga", 0.499, 0.9921, 0.9991], ["Ga", 0.6673, 0.332, 0.0011], ["Ga", 0.8394, 0.6675, 0.0026], ["Ga", 0.8339, 0.1675, 0.9977], ["N", 0.1667, 0.6692, 0.0138], ["N", 0.3372, 0.0011, 0.0136], ["N", 0.1698, 0.1631, 0.0123], ["N", 0.3359, 0.4972, 0.0135], ["N", 0.4991, 0.8266, 0.0143], ["N", 0.5026, 0.3384, 0.0133], ["N", 0.6724, 0.6694, 0.0144], ["N", 0.8367, 0.0038, 0.0146], ["N", 0.6651, 0.1619, 0.0131], ["N", 0.8366, 0.4983, 0.0153], ["N", 0.0015, 0.8362, 0.0155], ["N", 0.0023, 0.3321, 0.0137], ["Ga", 0.1666, 0.6677, 0.0567], ["Ga", 0.334, 0.0006, 0.0561], ["Ga", 0.1675, 0.166, 0.056], ["Ga", 0.3342, 0.4994, 0.0563], ["Ga", 0.4997, 0.8328, 0.0569], ["Ga", 0.4999, 0.3342, 0.0561], ["Ga", 0.6669, 0.6664, 0.0569], ["Ga", 0.8344, 0.0012, 0.0569], ["Ga", 0.6665, 0.1655, 0.0561], ["Ga", 0.8338, 0.4995, 0.0575], ["Ga", 0.0006, 0.8342, 0.0574], ["Ga", 0.9999, 0.3325, 0.0564], ["N", 0.0, 0.5, 0.0709], ["N", 0.1667, 0.8333, 0.0709], ["N", 0.0, 0.0, 0.0709], ["N", 0.1667, 0.3333, 0.0709], ["N", 0.3333, 0.6667, 0.0709], ["N", 0.3333, 0.1667, 0.0709], ["N", 0.5, 0.5, 0.0709], ["N", 0.6667, 0.8333, 0.0709], ["N", 0.5, 0.0, 0.0709], ["N", 0.6667, 0.3333, 0.0709], ["N", 0.8333, 0.6667, 0.0709], ["N", 0.8333, 0.1667, 0.0709], ["Ga", 0.0, 0.5, 0.1137], ["Ga", 0.1667, 0.8333, 0.1137], ["Ga", 0.0, 0.0, 0.1137], ["Ga", 0.1667, 0.3333, 0.1137], ["Ga", 0.3333, 0.6667, 0.1137], ["Ga", 0.3333, 0.1667, 0.1137], ["Ga", 0.5, 0.5, 0.1137], ["Ga", 0.6667, 0.8333, 0.1137], ["Ga", 0.5, 0.0, 0.1137], ["Ga", 0.6667, 0.3333, 0.1137], ["Ga", 0.8333, 0.6667, 0.1137], ["Ga", 0.8333, 0.1667, 0.1137], ["N", 0.1667, 0.6667, 0.1277], ["N", 0.3333, 1.0, 0.1277], ["N", 0.1667, 0.1667, 0.1277], ["N", 0.3333, 0.5, 0.1277], ["N", 0.5, 0.8333, 0.1277], ["N", 0.5, 0.3333, 0.1277], ["N", 0.6667, 0.6667, 0.1277], ["N", 0.8333, 1.0, 0.1277], ["N", 0.6667, 0.1667, 0.1277], ["N", 0.8333, 0.5, 0.1277], ["N", 0.0, 0.8333, 0.1277], ["N", 1.0, 0.3333, 0.1277], ["Ga", 0.1667, 0.6667, 0.1705], ["Ga", 0.3333, 1.0, 0.1705], ["Ga", 0.1667, 0.1667, 0.1705], ["Ga", 0.3333, 0.5, 0.1705], ["Ga", 0.5, 0.8333, 0.1705], ["Ga", 0.5, 0.3333, 0.1705], ["Ga", 0.6667, 0.6667, 0.1705], ["Ga", 0.8333, 1.0, 0.1705], ["Ga", 0.6667, 0.1667, 0.1705], ["Ga", 0.8333, 0.5, 0.1705], ["Ga", 0.0, 0.8333, 0.1705], ["Ga", 1.0, 0.3333, 0.1705], ["N", 0.0, 0.5, 0.1845], ["N", 0.1667, 0.8333, 0.1845], ["N", 0.0, 0.0, 0.1845], ["N", 0.1667, 0.3333, 0.1845], ["N", 0.3333, 0.6667, 0.1845], ["N", 0.3333, 0.1667, 0.1845], ["N", 0.5, 0.5, 0.1845], ["N", 0.6667, 0.8333, 0.1845], ["N", 0.5, 0.0, 0.1845], ["N", 0.6667, 0.3333, 0.1845], ["N", 0.8333, 0.6667, 0.1845], ["N", 0.8333, 0.1667, 0.1845], ["Ga", 0.0, 0.5, 0.2274], ["Ga", 0.1667, 0.8333, 0.2274], ["Ga", 0.0, 0.0, 0.2274], ["Ga", 0.1667, 0.3333, 0.2274], ["Ga", 0.3333, 0.6667, 0.2274], ["Ga", 0.3333, 0.1667, 0.2274], ["Ga", 0.5, 0.5, 0.2274], ["Ga", 0.6667, 0.8333, 0.2274], ["Ga", 0.5, 0.0, 0.2274], ["Ga", 0.6667, 0.3333, 0.2274], ["Ga", 0.8333, 0.6667, 0.2274], ["Ga", 0.8333, 0.1667, 0.2274], ["N", 0.1667, 0.6667, 0.2414], ["N", 0.3333, 1.0, 0.2414], ["N", 0.1667, 0.1667, 0.2414], ["N", 0.3333, 0.5, 0.2414], ["N", 0.5, 0.8333, 0.2414], ["N", 0.5, 0.3333, 0.2414], ["N", 0.6667, 0.6667, 0.2414], ["N", 0.8333, 1.0, 0.2414], ["N", 0.6667, 0.1667, 0.2414], ["N", 0.8333, 0.5, 0.2414], ["N", 0.0, 0.8333, 0.2414], ["N", 1.0, 0.3333, 0.2414], ["H", 0.3333, 1.0, 0.2637], ["H", 0.1667, 0.1667, 0.2637], ["H", 0.3333, 0.5, 0.2637], ["H", 0.5, 0.8333, 0.2637], ["H", 0.6667, 0.6667, 0.2637], ["H", 0.6667, 0.1667, 0.2637], ["H", 0.8333, 0.5, 0.2637], ["H", 0.0, 0.8333, 0.2637], ["H", 1.0, 0.3333, 0.2637], ["Mg", 0.7014, 0.8017, 0.8218], ["Mg", 0.3293, 0.9952, 0.9395], ["O", 0.847, 0.6059, 0.862], ["O", 0.3608, 0.462, 0.8649], ["Al", 0.18, 0.7678, 0.8943], ["Mg", 0.2985, 0.4906, 0.6841], ["O", 0.4877, 0.6682, 0.6992], ["Mg", 0.9784, 0.5103, 0.7234], ["O", 0.3296, 0.8477, 0.6986], ["Al", 0.4322, 0.9308, 0.731], ["O", 0.0945, 0.3837, 0.8422], ["Mg", 0.9056, 0.3908, 0.7856], ["O", 0.5668, 0.4105, 0.8399], ["O", 0.2286, 0.0561, 0.8112], ["O", 0.4624, 0.8177, 0.7537], ["O", 0.0533, 0.3237, 0.7685], ["Mg", 0.6715, 0.327, 0.8196], ["Al", 0.753, 0.1764, 0.7311], ["Mg", 0.1525, 0.7538, 0.7769], ["O", 0.517, 0.3379, 0.7248], ["O", 0.2628, 0.1919, 0.7581], ["O", 0.4792, 0.4984, 0.6542], ["O", 0.1574, 0.9996, 0.9142], ["Al", 0.9151, 0.5438, 0.889], ["Al", 0.4761, 0.0944, 0.8689], ["O", 0.8268, 0.1804, 0.654], ["Al", 0.2434, 0.7833, 0.8374], ["Mg", 0.7419, 0.1693, 0.8998], ["O", 0.1367, 0.5191, 0.6982], ["O", 0.5589, 0.1779, 0.9024], ["O", 0.4624, 0.9406, 0.9604], ["O", 0.0492, 0.0068, 0.6548], ["O", 0.83, 0.036, 0.9051], ["Mg", 0.4737, 0.819, 0.6747], ["Mg", 0.7722, 0.6545, 0.7773], ["Mg", 0.1724, 0.1472, 0.9435], ["Mg", 0.5219, 0.806, 0.874], ["O", 0.9056, 0.3718, 0.888], ["O", 0.5517, 0.3402, 0.7844], ["Mg", 0.397, 0.0603, 0.7953], ["O", 0.5404, 0.5534, 0.9585], ["Al", 0.0812, 0.4445, 0.8763], ["Al", 0.9966, 0.1496, 0.7606], ["Mg", 0.9876, 0.34, 0.6735], ["Al", 0.2049, 0.4957, 0.7643], ["O", 0.6938, 0.7805, 0.8654], ["O", 0.971, 0.665, 0.6988], ["O", 0.8164, 0.0344, 0.8428], ["O", 0.8736, 0.7877, 0.8106], ["Al", 0.6005, 0.6542, 0.6738], ["O", 0.1622, 0.8251, 0.6558], ["O", 0.8822, 0.8416, 0.6988], ["Al", 0.5076, 0.4455, 0.8068], ["Al", 0.8487, 0.952, 0.8729], ["O", 0.3388, 0.4788, 0.7444], ["O", 0.7415, 0.7598, 0.7433], ["Al", 0.3579, 0.3332, 0.7342], ["Mg", 0.3841, 0.5157, 0.9058], ["O", 0.1478, 0.3017, 0.6564], ["O", 0.1963, 0.007, 0.6994], ["O", 0.7374, 0.2797, 0.7579], ["Al", 0.6425, 0.7092, 0.9396], ["O", 0.5888, 0.0106, 0.8687], ["O", 0.254, 0.907, 0.8661], ["O", 0.0182, 0.9816, 0.8619], ["O", 0.8814, 0.6672, 0.9635], ["O", 0.2965, 0.6324, 0.9599], ["Al", 0.1457, 0.4697, 0.9458], ["Al", 0.1811, 0.0253, 0.8759], ["O", 0.5072, 0.7226, 0.917], ["O", 0.3036, 0.6642, 0.6541], ["O", 0.3419, 0.998, 0.7507], ["O", 0.6876, 0.8575, 0.9613], ["Al", 0.0533, 0.9194, 0.804], ["O", 0.7772, 0.4897, 0.9141], ["O", 0.5952, 0.6208, 0.7957], ["Al", 0.4431, 0.3635, 0.868], ["O", 0.9814, 0.988, 0.9577], ["O", 0.6607, 0.3401, 0.6566], ["O", 0.8255, 0.069, 0.7421], ["O", 0.1838, 0.4734, 0.9086], ["O", 0.0215, 0.7088, 0.9121], ["Mg", 0.6684, 0.1721, 0.674], ["O", 0.3554, 0.7186, 0.8472], ["Al", 0.6454, 0.3702, 0.7515], ["O", 0.3519, 0.1746, 0.87], ["O", 0.0323, 0.1013, 0.7958], ["Mg", 0.5123, 0.364, 0.6803], ["Al", 0.3138, 0.9755, 0.6745], ["Mg", 0.2913, 0.513, 0.8315], ["Al", 0.1914, 0.1608, 0.6736], ["Al", 0.4344, 0.7898, 0.7932], ["O", 0.3257, 0.8587, 0.8022], ["O", 0.0731, 0.8739, 0.7663], ["O", 0.1649, 0.3271, 0.9587], ["O", 0.9991, 0.4857, 0.9589], ["O", 0.6936, 0.3604, 0.9621], ["O", 0.3374, 0.1509, 0.6558], ["O", 0.6333, 0.8053, 0.6541], ["Mg", 0.7153, 0.624, 0.8877], ["Al", 0.8478, 0.5045, 0.9488], ["O", 0.9996, 0.518, 0.6529], ["O", 0.3101, 0.6073, 0.7925], ["O", 0.8726, 0.7066, 0.6494], ["O", 0.5302, 0.1255, 0.8298], ["O", 0.8347, 0.1495, 0.9583], ["Mg", 0.8282, 0.5276, 0.6679], ["Al", 0.9047, 0.6531, 0.8273], ["Mg", 0.517, 0.6752, 0.7423], ["O", 0.8041, 0.7708, 0.9206], ["O", 0.4798, 0.0024, 0.6557], ["O", 0.8481, 0.3113, 0.7052], ["Al", 0.4137, 0.787, 0.9397], ["Al", 0.813, 0.6693, 0.7166], ["Al", 0.8346, 0.0053, 0.9431], ["O", 0.0331, 0.0501, 0.7354], ["O", 0.833, 0.5127, 0.8031], ["Al", 0.9918, 0.821, 0.9382], ["O", 0.3557, 0.1769, 0.9573], ["O", 0.3302, 0.8325, 0.9137], ["O", 0.2943, 0.3039, 0.698], ["O", 0.1019, 0.619, 0.8706], ["Al", 0.1848, 0.0137, 0.7406], ["O", 0.6826, 0.569, 0.6904], ["O", 0.0841, 0.7593, 0.8195], ["Al", 0.8567, 0.9286, 0.7281], ["Al", 0.2239, 0.1981, 0.796], ["Mg", 0.5748, 0.3346, 0.9271], ["O", 0.0841, 0.5645, 0.7605], ["Al", 0.6682, 0.0588, 0.8315], ["O", 0.5929, 0.0605, 0.7134], ["Al", 0.1544, 0.6556, 0.6738], ["Mg", 0.9606, 0.2056, 0.8263], ["O", 0.5241, 0.4489, 0.9016], ["O", 0.1517, 0.8691, 0.9608], ["Al", 0.0034, 0.8382, 0.6731], ["O", 0.324, 0.3665, 0.8076], ["O", 0.7974, 0.2327, 0.8156], ["O", 0.7879, 0.5435, 0.744], ["O", 0.5969, 0.898, 0.8097]]}, "definitions": "The barrier for holes is the channel's valence edge less the insulator's, and that for electrons is the insulator's conduction edge less the channel's. By our own rule, the glass's valence edge passes over one filled level for every 20 anions, which in oxides usually puts it 0.2 to 0.7 eV under the highest, and with nitrogen can put it further. Its conduction edge passes over up to as many empty levels that are spread over fewer than ten atoms.", "run_times": ["r²SCAN and HSE06 on the channel's crystal (4 atoms): 11 s on 16 vCPUs (Intel Xeon).", "melt, quench and vibrations of the glass with PET-MAD, 6 runs (131 atoms): 1,795 to 3,274 s each on 4 vCPUs (AMD EPYC, Intel Xeon).", "r²SCAN relaxation of the glass in the DFT code, 6 runs (131 atoms): 74 to 202 s each on 16 vCPUs (AMD EPYC, Intel Xeon).", "levels of the glass in the DFT code, once with HSE06 and twice with dielectric-dependent PBE0, 6 runs (131 atoms): 227 to 406 s each on 16 vCPUs (AMD EPYC).", "melt and quench of the insulator on the channel with PET-MAD, 10 runs (308 atoms): 915 to 2,084 s each on 16 vCPUs (AMD EPYC, Intel Xeon).", "r²SCAN relaxation of the stack in the DFT code, 10 runs (398 atoms): 268 to 1,074 s each on 16 vCPUs (AMD EPYC, Intel Xeon)."]}